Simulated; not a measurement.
{"formula": "Zr3Co2NiAl3", "space_group": "P-62m", "property": "electric field gradients and quadrupole couplings", "method": {"name": "r²SCAN", "program": "our DFT code", "known_error": "In our tests on 74 crystals, none a known magnet or with a U, 83 quadrupole couplings lay typically 10% from the measured ones, but small ones can be far off, and in four salts with nearly degenerate d orbitals Fe's Mössbauer splittings were mostly 1.6 to 3 times too large."}, "notes": ["The gradients are for atoms at rest. Vzz is the tensor's principal value of largest size. A coupling is the size of eQVzz/h, for the isotope's tabulated quadrupole moment Q (Stone, IAEA, INDC(NDS)-0833, 2021).", "The gradient at Ni is less sure than the known error says. In our repeats of gradients over 0.3 × 10²¹ V/m² that passed our other checks, our DFT code's and VASP's sizes differed by over a quarter at 17 of 48 sites of Ni and 12 of 44 of Ir, against 4% of all others.", "The gradients are those of the magnetic state, whose order, uneven filling of the orbitals or slight distortion can give a site a gradient or an asymmetry that the structure's symmetry forbids. Where it makes a site's atoms differ, the largest is given. An NQR line leaves out the hyperfine field of that order, which would split it.", "The remaining notes are on the crystal's structure and ground state.", "r²SCAN can give a metal moments that are too large, or that the real one lacks, and can choose the wrong order."], "caution": "Some of these results are doubtful; see the notes after them.", "structure": {"cell": {"a": 6.966, "c": 3.37}, "sites": [["Zr", "3f", 0.411, 0, 0], ["Co", "2d", "1/3", "2/3", 0.5], ["Ni", "1a", 0, 0, 0], ["Al", "3g", 0.7504, 0, 0.5]], "relaxed_in": "r²SCAN", "starting_structure": "a calculated one from the Open Quantum Materials Database"}, "values": {"sites": {"Zr": {"Vzz_1e21_V_per_m2": 4.92, "asymmetry": 0.64, "isotope": "91Zr", "quadrupole_coupling_size_MHz": 20.9, "highest_NQR_line_MHz": 5.87}, "Co": {"Vzz_1e21_V_per_m2": 10.3, "asymmetry": 0.0, "isotope": "59Co", "quadrupole_coupling_size_MHz": 104, "highest_NQR_line_MHz": 22.3}, "Ni": {"Vzz_1e21_V_per_m2": 3.23, "asymmetry": 0.0, "isotope": "61Ni", "quadrupole_coupling_size_MHz": 12.6, "highest_NQR_line_MHz": 6.32}, "Al": {"Vzz_1e21_V_per_m2": 1.0, "asymmetry": 0.26, "Vzz_axis": "along c", "isotope": "27Al", "quadrupole_coupling_size_MHz": 3.56, "highest_NQR_line_MHz": 1.06}}}, "ground_state": {"method": "r²SCAN", "program": "our DFT code", "energy_above_hull_meV_per_atom": 0, "magnetic_order": "antiferromagnetic"}, "notes_on_the_results": {"notes": ["By Löwdin's projections, Al's p orbital along the axis of Vzz holds 0.81 electrons, and the two across it 0.88 each on average. These counts move charge from anions to cations, so they compare only between sites with like neighbours, and to about 0.03 electron. In our tests an imbalance of under 0.2 electron followed the gradient poorly.", "At Zr, Co and Ni, a coarser mesh of k-points may change the gradient by up to a quarter, or by 0.04 × 10²¹ V/m² where it is small."]}, "run_times": {"this_property": ["Our DFT code, r²SCAN single point with electric field gradients, 2 runs (9 atoms, spin-polarised): 51 s (1,539 k-points) and 2.1 min (3,456 k-points) on 16 vCPUs (AMD EPYC).", "Our DFT code, r²SCAN single point (9 atoms, 735 k-points, spin-polarised): 32 s on 16 vCPUs (AMD EPYC).", "Together these used 55 vCPU-minutes."]}}